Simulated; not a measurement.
{"series": "Permittivity and gap: perovskite SrTiO₃ with 1 La for Sr and 1 Al for Ti in 4 formula units, in the lowest arrangement found, as a (111) film under biaxial strain", "what_changes": "the strain", "about": "These values are gathered from the members' own records, and the series may have further members that aren't given here. A pair of members is compared in the methods that have both. The methods disagree on it if two put it in opposite orders, each by more than any stated margin, and it's otherwise too close to tell if one is within that margin. Signs are counted likewise. A percentage is null where the mean size is within the margin. Agreement between methods doesn't show that they're right.", "quantities": [{"quantity": "1000 over the static permittivity normal to the film", "methods_and_checks": ["DFT in VASP at 0 K, in small ordered cells, from structures that the learned potential PET-MAD proposed. Each functional has its own relaxations. A ferroelectric cell's permittivity is that of one frozen domain. So a dopant or strain that makes it more polar can lower it here, and yet raise it at room temperature, by bringing the Curie point nearer. No such permittivity has a check against measurements. Of the checks against measurements that bear on such cells, r²SCAN+rVV10 passed 2 and missed 4, as the members' records say. It missed the check of changes with doping and alloying. A doped cell is one arrangement in one shape of cell, either of which can decide the sign of a change. Undoped SrTiO₃ is slightly ferroelectric here in r²SCAN+rVV10 and PBEsol, but not in the LDA, so a change that undoes this can raise its permittivity. The real crystal isn't polar even when cold, because of its ions' quantum motion, which is left out here."], "members": [{"member": "−2%", "note": "As the cell repeats, its added La and Al atoms form endless rows of sites under 4 Å apart. By formal charges, its ions' shifts give a polarisation in µC/cm² of 1 in r²SCAN+rVV10, 2 in PBEsol and 1.5 in the LDA. Its own record lists a doubt.", "r²SCAN+rVV10": 14.0, "PBEsol": 12.3, "LDA": 15.7}, {"member": "0%", "note": "As the cell repeats, its added La and Al atoms form endless rows of sites under 4 Å apart. By formal charges, its ions' shifts give a polarisation in µC/cm² of 0.7 in r²SCAN+rVV10, 3.9 in PBEsol and 1.5 in the LDA. Its own record lists a doubt.", "r²SCAN+rVV10": 7.9, "PBEsol": 9.9, "LDA": 11.1}, {"member": "+2%", "note": "As the cell repeats, its added La and Al atoms form endless rows of sites under 4 Å apart. By formal charges, its ions' shifts give a polarisation in µC/cm² of 6.6 in r²SCAN+rVV10, 8.4 in PBEsol and 3.3 in the LDA. Its own record lists a doubt.", "r²SCAN+rVV10": 10.5, "PBEsol": 10.5, "LDA": 8.2}], "agreement": {"margin": 0.4, "all methods": {"on_each_member's_sign": {"agree": 3, "disagree": 0}, "on_each_pair's_order": {"agree": 2, "disagree": 1}}, "PBEsol against r²SCAN+rVV10": {"on_each_member's_sign": {"agree": 3, "disagree": 0}, "on_each_pair's_order": {"agree": 3, "disagree": 0}, "mean_difference": 0.1, "mean_absolute_difference_as_percent_of_the_mean_size": 11.4, "mean_absolute_difference_in_changes_between_members_as_percent_of_their_mean_size": 60.7}, "LDA against r²SCAN+rVV10": {"on_each_member's_sign": {"agree": 3, "disagree": 0}, "on_each_pair's_order": {"agree": 2, "disagree": 1}, "mean_difference": 0.867, "mean_absolute_difference_as_percent_of_the_mean_size": 22.2, "mean_absolute_difference_in_changes_between_members_as_percent_of_their_mean_size": 90.2}}}, {"quantity": "1000 over the mean static permittivity", "methods_and_checks": ["DFT in VASP at 0 K, in small ordered cells, from structures that the learned potential PET-MAD proposed. Each functional has its own relaxations. A ferroelectric cell's permittivity is that of one frozen domain. So a dopant or strain that makes it more polar can lower it here, and yet raise it at room temperature, by bringing the Curie point nearer. No such permittivity has a check against measurements. Of the checks against measurements that bear on such cells, r²SCAN+rVV10 passed 2 and missed 4, as the members' records say. It missed the check of changes with doping and alloying. A doped cell is one arrangement in one shape of cell, either of which can decide the sign of a change. Undoped SrTiO₃ is slightly ferroelectric here in r²SCAN+rVV10 and PBEsol, but not in the LDA, so a change that undoes this can raise its permittivity. The real crystal isn't polar even when cold, because of its ions' quantum motion, which is left out here."], "members": [{"member": "−2%", "note": "As the cell repeats, its added La and Al atoms form endless rows of sites under 4 Å apart. By formal charges, its ions' shifts give a polarisation in µC/cm² of 1 in r²SCAN+rVV10, 2 in PBEsol and 1.5 in the LDA. Its own record lists a doubt.", "r²SCAN+rVV10": 15.3, "PBEsol": 13.0, "LDA": 16.5}, {"member": "0%", "note": "As the cell repeats, its added La and Al atoms form endless rows of sites under 4 Å apart. By formal charges, its ions' shifts give a polarisation in µC/cm² of 0.7 in r²SCAN+rVV10, 3.9 in PBEsol and 1.5 in the LDA. Its own record lists a doubt.", "r²SCAN+rVV10": 7.6, "PBEsol": 8.8, "LDA": 10.5}, {"member": "+2%", "note": "As the cell repeats, its added La and Al atoms form endless rows of sites under 4 Å apart. By formal charges, its ions' shifts give a polarisation in µC/cm² of 6.6 in r²SCAN+rVV10, 8.4 in PBEsol and 3.3 in the LDA. Its own record lists a doubt.", "r²SCAN+rVV10": 8.3, "PBEsol": 9.0, "LDA": 6.2}], "agreement": {"margin": 0.4, "all methods": {"on_each_member's_sign": {"agree": 3, "disagree": 0}, "on_each_pair's_order": {"agree": 2, "disagree": 1}}, "PBEsol against r²SCAN+rVV10": {"on_each_member's_sign": {"agree": 3, "disagree": 0}, "on_each_pair's_order": {"agree": 2, "disagree": 0, "too_close_to_tell": 1}, "mean_difference": -0.133, "mean_absolute_difference_as_percent_of_the_mean_size": 13.5, "mean_absolute_difference_in_changes_between_members_as_percent_of_their_mean_size": 45.5}, "LDA against r²SCAN+rVV10": {"on_each_member's_sign": {"agree": 3, "disagree": 0}, "on_each_pair's_order": {"agree": 2, "disagree": 1}, "mean_difference": 0.667, "mean_absolute_difference_as_percent_of_the_mean_size": 19.9, "mean_absolute_difference_in_changes_between_members_as_percent_of_their_mean_size": 64.9}}}, {"quantity": "the permittivity between fields of ±1 MV/cm normal to the film", "methods_and_checks": ["DFT in VASP at 0 K, in small ordered cells, from structures that the learned potential PET-MAD proposed. Each functional has its own relaxations. Of the checks against measurements that bear on such cells, r²SCAN+rVV10 passed none and missed 1, as the members' records say. A doped cell is one arrangement in one shape of cell, either of which can decide the sign of a change."], "members": [{"member": "−2%", "note": "As the cell repeats, its added La and Al atoms form endless rows of sites under 4 Å apart. Its own record lists a doubt.", "r²SCAN+rVV10": 70.1, "PBEsol": 77.4, "LDA": 63.3}, {"member": "0%", "note": "As the cell repeats, its added La and Al atoms form endless rows of sites under 4 Å apart. The field switches it in PBEsol. Its own record lists a doubt.", "r²SCAN+rVV10": 98.8, "PBEsol": 125.0, "LDA": 89.3}, {"member": "+2%", "note": "As the cell repeats, its added La and Al atoms form endless rows of sites under 4 Å apart. The field switches it in r²SCAN+rVV10 and PBEsol. Its own record lists a doubt.", "r²SCAN+rVV10": 129.0, "PBEsol": 150.0, "LDA": 111.0}], "agreement": {"margin": 3.3, "all methods": {"on_each_member's_sign": {"agree": 3, "disagree": 0}, "on_each_pair's_order": {"agree": 3, "disagree": 0}}, "PBEsol against r²SCAN+rVV10": {"on_each_member's_sign": {"agree": 3, "disagree": 0}, "on_each_pair's_order": {"agree": 3, "disagree": 0}, "mean_difference": 18.2, "mean_absolute_difference_as_percent_of_the_mean_size": 18.3, "mean_absolute_difference_in_changes_between_members_as_percent_of_their_mean_size": 32.1}, "LDA against r²SCAN+rVV10": {"on_each_member's_sign": {"agree": 3, "disagree": 0}, "on_each_pair's_order": {"agree": 3, "disagree": 0}, "mean_difference": -11.4, "mean_absolute_difference_as_percent_of_the_mean_size": 11.5, "mean_absolute_difference_in_changes_between_members_as_percent_of_their_mean_size": 19.0}}}, {"quantity": "the gap, in eV", "methods_and_checks": ["DFT in VASP at 0 K, in small ordered cells, from structures that the learned potential PET-MAD proposed. Each functional has its own relaxations, but for the hybrids and any G₀W₀, which are on the r²SCAN+rVV10 structures. Of the checks against measurements that bear on such cells, HSE06 passed 1 and missed none, as the members' records say. A doped cell is one arrangement in one shape of cell, either of which can decide the sign of a change."], "members": [{"member": "−2%", "note": "As the cell repeats, its added La and Al atoms form endless rows of sites under 4 Å apart. Its own record lists a doubt.", "r²SCAN+rVV10": 2.41, "PBEsol": 2.07, "LDA": 2.07, "HSE06": 3.56, "dielectric-dependent hybrid": 3.62}, {"member": "0%", "note": "As the cell repeats, its added La and Al atoms form endless rows of sites under 4 Å apart. Its own record lists a doubt.", "r²SCAN+rVV10": 2.36, "PBEsol": 2.04, "LDA": 2.03, "HSE06": 3.5, "dielectric-dependent hybrid": 3.57}, {"member": "+2%", "note": "As the cell repeats, its added La and Al atoms form endless rows of sites under 4 Å apart. Its own record lists a doubt.", "r²SCAN+rVV10": 2.4, "PBEsol": 2.13, "LDA": 1.96, "HSE06": 3.53, "dielectric-dependent hybrid": 3.59}], "agreement": {"margin": 0.02, "all methods": {"on_each_member's_sign": {"agree": 3, "disagree": 0}, "on_each_pair's_order": {"agree": 1, "disagree": 2}}, "PBEsol against r²SCAN+rVV10": {"on_each_member's_sign": {"agree": 3, "disagree": 0}, "on_each_pair's_order": {"agree": 2, "disagree": 0, "too_close_to_tell": 1}, "mean_difference": -0.31, "mean_absolute_difference_as_percent_of_the_mean_size": 13.0, "mean_absolute_difference_in_changes_between_members_as_percent_of_their_mean_size": 140.0}, "LDA against r²SCAN+rVV10": {"on_each_member's_sign": {"agree": 3, "disagree": 0}, "on_each_pair's_order": {"agree": 1, "disagree": 1, "too_close_to_tell": 1}, "mean_difference": -0.37, "mean_absolute_difference_as_percent_of_the_mean_size": 15.5, "mean_absolute_difference_in_changes_between_members_as_percent_of_their_mean_size": 220.0}, "HSE06 against r²SCAN+rVV10": {"on_each_member's_sign": {"agree": 3, "disagree": 0}, "on_each_pair's_order": {"agree": 2, "disagree": 0, "too_close_to_tell": 1}, "mean_difference": 1.14, "mean_absolute_difference_as_percent_of_the_mean_size": 47.7, "mean_absolute_difference_in_changes_between_members_as_percent_of_their_mean_size": 40.0}, "dielectric-dependent hybrid against r²SCAN+rVV10": {"on_each_member's_sign": {"agree": 3, "disagree": 0}, "on_each_pair's_order": {"agree": 1, "disagree": 0, "too_close_to_tell": 2}, "mean_difference": 1.2, "mean_absolute_difference_as_percent_of_the_mean_size": 50.3, "mean_absolute_difference_in_changes_between_members_as_percent_of_their_mean_size": 40.0}}}]}